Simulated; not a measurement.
{"formula": "YbFe2Al10", "space_group": "Cmcm", "property": "magnetic moments under pressure", "method": {"name": "r²SCAN, from cells of slightly less and more volume with the shape and atoms relaxed, at 0 K", "program": "dft", "known_error": "In our tests of r²SCAN on three strongly magnetic metals, the net moment's fall with pressure was within 12% of the measured one in two of them, but three times too small in YFe₂, and in 29 crystals whose d ln m/d ln V was 1 or more, another meta-GGA found no magnetic order in half, and typically differed by a factor of two in the rest."}, "notes": ["The values leave out spin–orbit coupling.", "The remaining notes are on the crystal's structure and ground state.", "r²SCAN binds trivalent Yb too weakly, by about 0.6 eV for each Yb atom beyond its usual error, and divalent YbCl₂ by 0.4, in our tests against measurement. It also puts Yb's filled 4f levels too high, which narrows the gap of a compound of divalent Yb or closes it.", "r²SCAN can give a metal moments that are too large, or that the real one lacks, and can choose the wrong order."], "caution": "The crystal's structure or ground state is in some doubt; see the notes after the results.", "structure": {"cell": {"a": 8.851, "b": 10.118, "c": 8.897}, "sites": [["Yb", "4c", 0, 0.1216, 0.25], ["Fe", "8d", 0.25, 0.25, 0], ["Al", "8e", 0.2268, 0, 0], ["Al", "8f", 0, 0.1575, 0.5962], ["Al", "8f", 0, 0.3744, 0.0478], ["Al", "8g", 0.1527, 0.6275, 0.25], ["Al", "8g", 0.228, 0.3596, 0.25]], "relaxed_in": "r²SCAN", "starting_structure": "a calculated one from the Materials Project"}, "values": {"log_moment_slope_with_log_volume": 7.84, "hydrostatic_bulk_modulus_GPa": 97.8}, "ground_state": {"method": "r²SCAN", "program": "dft", "energy_above_hull_meV_per_atom": 0, "magnetic_order": "antiferromagnetic", "kind_of_order_is_decided_in_this_method": false}, "notes_on_the_results": {"notes": ["With 2% less and more volume (steps of 0.02 in ln V), and the shape and atoms relaxed, in the same magnetic order, the pressure changes by +2.06 and −1.86 GPa, which is a bulk modulus of 97.8 GPa. Each 1% of volume changes a by 0.30%, b by 0.34% and c by 0.37%.", "The integral of the spin density's size, which is 0.23 μB per atom, changes by −16.18% when squeezed and by +15.18% when stretched, so d ln m/d ln V is 7.84.", "The remaining notes are on the crystal's structure and ground state.", "The magnetic order is undecided, since the lowest states are too close to rank with confidence.", "Spin–orbit coupling takes the ground state's density of states at the Fermi level from 0.38 to 0.54 per eV per atom. So large a change may come from a sharp peak, and is then unreliable."]}, "run_times": {"this_property": ["r²SCAN relaxation in a fixed cell, 6 runs (52 atoms, 120 k-points, spin-polarised): from 4.9 min (1 step) to 17 min (5 steps) on 16 vCPUs (AMD EPYC), summing to 66 min."]}}